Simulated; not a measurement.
{"formula": "MnCuAu4", "space_group": "C2/m", "property": "Mössbauer parameters", "of": {"nucleus": "197Au"}, "method": {"name": "r²SCAN", "program": "dft", "known_error": "Those of linear gold(I) were 11 to 38% too small, and those of square-planar gold(III) up to 1.9 mm/s off, most of all where the measured one is near zero. These runs use the DFT code's usual PAW data, as the ground state did."}, "notes": ["The hyperfine field rests on the calculated magnetic order, leaves out its orbital and dipolar parts, which can be as large, and isn't given as a value. It has hardly been tested at this nucleus, and may be several times off.", "Spin–orbit coupling is left out, which can move the gradients at and beside Au. In our tests it moved some heavy elements' by next to nothing, and Bi's in Bi₂Se₃ by over half.", "The gradients are those of the magnetic state, whose order, uneven filling of the orbitals or slight distortion can give a site a gradient or an asymmetry that the structure's symmetry forbids.", "The remaining notes are on the crystal's structure and ground state.", "r²SCAN can give a metal moments that are too large, or that the real one lacks, and can choose the wrong order."], "values": {"sites": {"Au1": {"isomer_shift_mm_per_s": null, "quadrupole_splitting_mm_per_s": 0.76, "Vzz_1e21_V_per_m2": 6.78, "asymmetry": 0.57, "Vzz_axis": "along b", "contact_hyperfine_field_T": null}, "Au2": {"isomer_shift_mm_per_s": null, "quadrupole_splitting_mm_per_s": 0.75, "Vzz_1e21_V_per_m2": 6.71, "asymmetry": 0.58, "Vzz_axis": "along b", "contact_hyperfine_field_T": null}}}, "structure": {"cell": {"a": 9.504, "b": 3.647, "c": 5.896, "beta": 107.75}, "sites": [["Mn", "2a", 0, 0, 0], ["Cu", "2c", 0, 0, 0.5], ["Au", "4i", 0.3391, 0, 0.1736], ["Au", "4i", 0.3462, 0, 0.6668]], "relaxed_in": "r²SCAN", "starting_structure": "a calculated one from the Alexandria database"}, "ground_state": {"method": "r²SCAN", "program": "dft", "energy_above_hull_meV_per_atom": 25, "magnetic_order": "antiferromagnetic"}, "notes_on_the_results": {"notes": ["The parameters are for atoms at rest. Velocities are for the γ ray of 77.3 keV. The splitting has the sign of eQVzz, for the ground level's tabulated quadrupole moment Q of +547 mb (Stone, IAEA, INDC(NDS)-0833, 2021). A site's number counts its element's sites in the structure's order.", "At Au1 the isomer shift comes out as +1.30 mm/s.", "At Au1 the calculation gives a contact hyperfine field of size 92.7 T.", "At Au2 the isomer shift comes out as +1.38 mm/s.", "At Au2 the calculation gives a contact hyperfine field of size 83.0 T.", "By Löwdin's projections in the DFT code, Au1's d orbitals hold 9.75 electrons, and dxy + dx²−y² − (dxz + dyz)/2 − dz² is 0.00, with z along the axis of Vzz; Au2's d orbitals hold 9.75 electrons, and dxy + dx²−y² − (dxz + dyz)/2 − dz² is 0.00, with z along the axis of Vzz. These counts move charge from anions to cations, so they compare only between sites with like neighbours, and to about 0.03 electron. A positive imbalance makes Vzz more positive, but uneven p orbitals, which aren't counted, often outweigh it.", "The isomer shift is against a source in Pt, from the density at the nucleus by a straight line that is fitted to the measured shifts of 12 sites. It misses those by nearly a fifth of their range, so the shift isn't given as a value."]}, "run_times": {"this_property": ["r²SCAN single point with electric field gradients (12 atoms, 1,080 k-points, spin-polarised): 74 s on 16 vCPUs (AMD EPYC).", "r²SCAN single point with electric field gradients on a coarser k-mesh as a check (12 atoms, 432 k-points, spin-polarised): 58 s on 16 vCPUs (Intel Xeon).", "r²SCAN single point (12 atoms, 432 k-points, spin-polarised): 73 s on 16 vCPUs (AMD EPYC).", "Together these used 55 vCPU-minutes."]}}